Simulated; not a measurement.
{"formula": "MoP2O7", "space_group": "P2_1/c", "property": "magnetic ground state among collinear orders", "method": {"name": "r²SCAN+U (U = 2.7 eV on Mo)", "program": "dft", "known_error": "On oxides and halides with a U in our tests, it told rightly whether a magnet has a net moment or is an antiferromagnet in 158 of 184, missed measured ordered moments by 0.3 μB on average, and gave an order to 10 of 11 that really have none. Its competing phases and elements may have used any of our builds. Put on one zero, their energies agreed within 0.13 meV per atom in nine of ten, but about one magnetic run in fifty ended in another state."}, "notes": ["The moments are spins alone, and a site's is that within a sphere whose radius is about 0.4 of its atom's shortest bond. That holds only a third to three quarters of a 4d or 5d ion's spin.", "The gap in r²SCAN+U may be too narrow, but a U on Mo or W can also open a gap in a crystal that is really a metal."], "caution": "Some of these results are doubtful; see the notes after them.", "values": {"magnetic_order": "ferromagnetic", "kind_of_order_is_decided_in_this_method": true, "net_moment_μB_per_formula_unit": 2.0, "magnetisation_T": 0.17, "site_moments_μB": {"Mo": 1.12}, "list_of_orders": [{"order": "parallel spins", "energy_meV_per_magnetic_atom": 0}, {"order": "spins opposed in none of the Mo–Mo pairs at 4.81 Å, none at 5.05 Å and half at 5.31 Å", "energy_meV_per_magnetic_atom": 0.8}, {"order": "spins opposed in none of the Mo–Mo pairs at 4.81 Å, none at 5.05 Å and all at 5.31 Å", "energy_meV_per_magnetic_atom": 1.7}, {"order": "spins opposed in all of the Mo–Mo pairs at 4.81 Å, none at 5.05 Å and none at 5.31 Å", "energy_meV_per_magnetic_atom": 1.9}]}, "structure": {"cell": {"a": 7.232, "b": 8.374, "c": 9.535, "beta": 109.72}, "sites": [["Mo", "4e", 0.2267, 0.0056, 0.2512], ["P", "4e", 0.1756, 0.7018, 0.4473], ["P", "4e", 0.4265, 0.2392, 0.5547], ["O", "4e", 0.0448, 0.586, 0.3326], ["O", "4e", 0.139, 0.6257, 0.9014], ["O", "4e", 0.1656, 0.6751, 0.6025], ["O", "4e", 0.2969, 0.1476, 0.0997], ["O", "4e", 0.3223, 0.1809, 0.3963], ["O", "4e", 0.3915, 0.6557, 0.4515], ["O", "4e", 0.4939, 0.6006, 0.8379]], "relaxed_in": "r²SCAN+U (U = 2.7 eV on Mo)", "starting_structure": "a calculated one from the Materials Project"}, "ground_state": {"method": "r²SCAN+U", "program": "dft", "energy_above_hull_meV_per_atom": 0}, "notes_on_the_results": {"notes": ["By their coarse meshes of k-points, the list's energies can be several meV off.", "This is the lowest state found from 15 collinear starts. The list's distances and energies, per Mo, are from rougher runs with fewer k-points, on the structure relaxed from parallel spins. With the full k-points, and relaxed only where that promised a gain, the best other state lies 0.8 meV per Mo higher. The list leaves out further states, from +2.1 up.", "The electrons with a U may settle in several states, and this is the lowest that a search found in this cell."]}}